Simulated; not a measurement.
{"formula": "Rb3NaZn2F9", "space_group": "P-3m1", "property": "band gap", "method": {"name": "HSE06, without phonons or spin–orbit coupling", "program": "dft", "known_error": "In our tests HSE06 and r²SCAN disagreed on which magnets are half-metals, as on Co₂MnSi and Co₂FeSi, and we have no test of one spin's gap against measurement."}, "notes": ["HSE06 exaggerates a metal's splitting of the spins, and can make a half-metal of one that really has no such gap, or no moments.", "The calculation keeps the crystal's symmetry, so it could miss a gap that needs orbitals or charges to order, or atoms to pair.", "The remaining notes are on the crystal's structure and ground state.", "Without a U, r²SCAN can turn an insulating oxide or halide with moments into a metal.", "r²SCAN can give a metal moments that are too large, or that the real one lacks, and can choose the wrong order."], "caution": "The crystal's structure or ground state is in some doubt; see the notes after the results.", "structure": {"cell": {"a": 5.867, "c": 7.252}, "sites": [["Rb", "1a", 0, 0, 0], ["Rb", "2d", "1/3", "2/3", 0.3443], ["Na", "1b", 0, 0, 0.5], ["Zn", "2d", "1/3", "2/3", 0.8402], ["F", "3e", 0.5, 0, 0], ["F", "6i", 0.1761, 0.8239, 0.6884]], "relaxed_in": "r²SCAN", "starting_structure": "a calculated one from the Alexandria database"}, "values": {"band_gap_eV": 0.0, "gap_of_one_spin_eV": 8.07, "sizes_of_the_largest_moments_within_atomic_spheres_μB": {"Zn": 0.14, "F": 0.11}}, "ground_state": {"method": "r²SCAN", "program": "dft", "energy_above_hull_meV_per_atom": 5, "band_gap_eV": 0.0, "magnetic_order": "ferromagnetic", "kind_of_order_is_decided_in_this_method": false}, "notes_on_the_results": {"notes": ["It is a half-metal in HSE06: the majority spin has a gap of 8.07 eV, with the Fermi level about 0.9 eV above the gap's lower edge.", "In r²SCAN it is a half-metal too.", "The remaining notes are on the crystal's structure and ground state.", "The magnetic order is undecided, since the lowest states are too close to rank with confidence.", "The Zn ions lie on a symmetry axis and, by a rough count from the net moment, may have their d level partly filled, and no run started from a Jahn–Teller distortion that alternates from ion to ion. So r²SCAN could have missed a gap that needs such a distortion, or an order of the orbitals or charges.", "The ground state's Fermi level lies about 0.2 eV below a gap of about 6.0 eV, with 1 hole between them for every 15 atoms."]}, "run_times": {"this_property": ["HSE06 single point with band energies (15 atoms, 100 k-points, bands at 6 k-points, spin-polarised): 2.4 min on 16 vCPUs (Intel Xeon)."]}}